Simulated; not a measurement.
{"property": "formation energy and charge levels of a defect in a 2D semiconductor or insulator", "host": "monolayer WSe₂ (2H)", "formula": "WSe2", "defect": "an adatom of Os", "symbol": "Os_ad", "series": ["Adatoms on monolayer WSe₂, with what is put in changing", "Monolayers with Os as an adatom, with the host changing"], "method": "Plane-wave PAW DFT in our DFT code, on a free-standing monolayer that repeats only in its plane, with no symmetry and no vibrations. r²SCAN+rVV10 made 110 rough relaxations in a cell of 48 sites at one k-point, from different sites, remade bonds, random moves and net spins, and from the lowest neutral shapes among 120 relaxations in a learned potential. The search had no starts from the learned potential PET-MAD. In 3,051 other cases its starts gave a neutral form over 0.1 eV (4% of a typical gap) below the other first starts' in 1.0%, and such a form of another defect in 2.4%. That test covered only neutral states. r²SCAN+rVV10 relaxed the lowest few at each charge in the main cell of 108 sites at Γ, and HSE06, which has no dispersion here, relaxed the lowest few of those, and each charge's shape at the next. r²SCAN+rVV10 also tried HSE06's lowest. rev-vdW-DF2 relaxed only r²SCAN+rVV10's lowest, or failing that HSE06's. Each of these three functionals has its own lattice, which is held. Forces were brought under 0.025 eV/Å. The charges from −2 to +2 were tried. The screened hybrid is a single point on HSE06's structure. It is r²SCAN with a share of exact exchange that follows the sheet's calculated screening, from 6% at short range to 100% at long range. Spin–orbit coupling is only in the values that name it, which are single points with any moment along the normal. Each listed charge's lowest state in the main cell was tested by our DFT code's search for lower electronic states. A charged cell is corrected to a lone defect by our own form of the dielectric-slab correction (after Komsa and others, Phys. Rev. X 4, 031044), with r²SCAN+rVV10's static polarisabilities and the far atoms' potentials.", "lab_check_and_known_error": "This kind missed its lab check for levels, sites and ionisation energies, and passed it for the type of doping. The levels were measured by tunnelling in Mo and W dichalcogenides on substrates, while these sheets are free, and are themselves uncertain by 0.1 to 0.35 eV. With spin–orbit shifts added, HSE06's one-electron levels missed 21 measured depths by 0.30 eV on average (14% of the gap, against a mark of 10%), mostly by being shallower, and ordered 87% of clearly different pairs rightly. Its charge transition levels missed 12 by 0.29 eV (15%), the screened hybrid's by 0.27 (14%), and both ordered only 55% rightly. HSE06 had the measured type of doping in 24 of 26 cases, and the site, shape or spin in 10 of 14, some of them measured on thicker crystals, and two hosts' ionisation energies missed by 3% on average. Before doubtful measurements were set aside those were 25 of 29, 10 of 15 and, for three hosts, 6%. No formation energy was checked against a measurement. In r²SCAN+rVV10, and mostly in Mo and W dichalcogenides, a cell about twice as large moved formation energies and levels by 0.02 eV on average (under 1% of the mean energy or gap), though a shallow carrier's can move by 0.2. In that functional VASP repeated 49 formation energies to 0.02 eV on average (0.7% of their mean size), and 99 levels to under 0.01 eV (0.3% of the gap). In 59 cases from across this kind, a search with three times the starts found an HSE06 state that was over 0.1 eV lower (4% of a typical gap) at 10 of 195 charges, by up to 0.85 eV, though at none in a Mo or W dichalcogenide.", "definitions": "A defect counts as named while its guests stay near their sites and no other atom leaves its own by most of a bond. Other defects of the same atoms, such as swaps, weren't searched in full. Charge transition levels are thermodynamic, between the lowest shapes and spins found at each charge, and include the weakly screened energy of charging a sheet in vacuum. Of the band gaps, only the screened hybrid's and G₀W₀'s have that energy too, so a level just beyond another method's edge (a negative depth) can be inside a free sheet's gap. The screened hybrid's depths can be a few tenths of an eV too large, as its gap is mostly wider than G₀W₀'s and lacks spin–orbit coupling. A substrate or a dielectric would narrow the gap, and make donors and acceptors shallower. A carrier spreads over the cell if its mean weight on the outer half of the atoms is over 60% of that on all. A charge that is only such a carrier isn't counted, and a method that doesn't hold a charge has no value for its levels. A defect that is positive at mid-gap acts as a donor, and one that is negative as an acceptor, while a neutral one may still be a deep trap. There two charges are given where a level lies within 0.1 eV, and a neutral defect's spread carrier counts as given up. The screening length is 2π times the in-plane polarisability. One-electron levels are Kohn–Sham eigenvalues above that method's valence band, aligned by the far atoms with no charge correction. They're among the ten bands on either side of the last filled one, less those that spread over the cell. Without spin or spin–orbit coupling each holds two electrons. HSE06's solid reservoirs have r²SCAN+rVV10's cells, which are scaled to its own minimum unless they hold layers, chains or molecules. In a limit that is rich in one of the host's elements, the monolayer sets the other's, and no further compound is considered. A method in which the monolayer is unstable against its elements has no such limits. Heights count from the bent sheet, and nearest atoms are in Å from the defect's middle, with z along the normal. Moments are Hirshfeld's. A small v is a vacancy.", "notes": ["HSE06 suits metals poorly, so its formation energies that rest on metallic Os are less sure, though the levels don't rest on that. In HSE06, r²SCAN+rVV10 and rev-vdW-DF2 that metal has a cohesion of about 7.5, 8.6 and 8.7 eV an atom.", "In HSE06 and r²SCAN+rVV10 neutral Os_ad is metastable, since the same atoms are lower as another defect, which is described at the end. No barrier between them was calculated, and no other neutral value is of that form.", "In HSE06 the level to the charge +2 lies well inside the valence band, and isn't listed.", "In HSE06 the level to the charge -2 lies well inside the conduction band, and isn't listed."], "host_values": {"lattice_constants_Å": {"HSE06": [3.287], "r²SCAN+rVV10": [3.299], "rev-vdW-DF2": [3.304]}, "bonds_in_HSE06_Å": {"W–Se": [2.52]}, "band_gap_eV": {"HSE06": 2.08, "screened hybrid": 2.58, "r²SCAN+rVV10": 1.7, "rev-vdW-DF2": 1.6, "r²SCAN+rVV10 with spin–orbit coupling": 1.41, "G₀W₀ from r²SCAN, on HSE06's structure": 2.35}, "valence_band_from_the_vacuum_eV": {"HSE06": -5.47, "screened hybrid": -5.77, "r²SCAN+rVV10": -5.34, "rev-vdW-DF2": -5.31, "r²SCAN+rVV10 with spin–orbit coupling": -5.09}, "static_screening_length_in_r²SCAN+rVV10_Å": 44.1, "formation_energy_eV_per_formula_unit": {"HSE06": -1.94, "r²SCAN+rVV10": -1.62, "rev-vdW-DF2": -1.48}}, "formation_energy_when_neutral_eV": {"caution": "Some of these results are doubtful; see the notes after them.", "from hcp Os": {"HSE06": 6.12, "r²SCAN+rVV10": 6.44, "rev-vdW-DF2": 6.34}, "notes_on_the_results": {"caution": ["At the charge 0 the same atoms were 1.2 eV lower as another defect, in HSE06, which isn't counted."]}}, "energy_released_as_the_free_neutral_atom_joins_the_sheet_eV": {"HSE06": 1.34, "r²SCAN+rVV10": 2.12, "rev-vdW-DF2": 2.37}, "charge_with_the_Fermi_level_at_mid_gap": {"HSE06": "0", "screened hybrid": "0", "r²SCAN+rVV10": "0", "rev-vdW-DF2": "+1 or 0"}, "charges_stable_within_the_gap": {"HSE06": [1, 0, -1], "screened hybrid": [1, 0, -1]}, "charge_transition_levels": [{"transition": "(+1/0)", "caution": "Some of these results are doubtful; see the notes after them.", "from_the_vacuum_eV": {"HSE06": -4.88, "screened hybrid": -4.79, "r²SCAN+rVV10": -4.62, "rev-vdW-DF2": -4.48, "r²SCAN+rVV10 with spin–orbit coupling": -4.5}, "above_the_valence_band_eV": {"HSE06": 0.59, "screened hybrid": 0.97, "r²SCAN+rVV10": 0.73, "rev-vdW-DF2": 0.83, "r²SCAN+rVV10 with spin–orbit coupling": 0.58}, "below_the_conduction_band_eV": {"HSE06": 1.49, "screened hybrid": 1.6, "r²SCAN+rVV10": 0.97, "rev-vdW-DF2": 0.77, "r²SCAN+rVV10 with spin–orbit coupling": 0.83}, "notes_on_the_results": {"caution": ["At the charge 0 the same atoms were 1.2 eV lower as another defect, in HSE06, which isn't counted."]}}, {"transition": "(0/-1)", "caution": "Some of these results are doubtful; see the notes after them.", "from_the_vacuum_eV": {"HSE06": -3.71, "screened hybrid": -3.79, "r²SCAN+rVV10": -3.86, "rev-vdW-DF2": -4.06, "r²SCAN+rVV10 with spin–orbit coupling": -3.85}, "above_the_valence_band_eV": {"HSE06": 1.77, "screened hybrid": 1.97, "r²SCAN+rVV10": 1.48, "rev-vdW-DF2": 1.25, "r²SCAN+rVV10 with spin–orbit coupling": 1.24}, "below_the_conduction_band_eV": {"HSE06": 0.31, "screened hybrid": 0.6, "r²SCAN+rVV10": 0.22, "rev-vdW-DF2": 0.35, "r²SCAN+rVV10 with spin–orbit coupling": 0.17}, "notes_on_the_results": {"caution": ["At the charge 0 the same atoms were 1.2 eV lower as another defect, in HSE06, which isn't counted. At the charge -1 the same atoms were 1.0 eV lower as another defect, in r²SCAN+rVV10's rough search, which isn't counted."]}}], "agreement_of_the_methods": "HSE06, r²SCAN+rVV10 and rev-vdW-DF2 agree on the sign of the formation energy from the elements, and span 0.32 eV, or 5% of the largest. HSE06, screened hybrid, r²SCAN+rVV10 and rev-vdW-DF2 agree on its charge at mid-gap, though a level lies close to there. From the vacuum, the 4 functionals' (+1/0) levels span 0.40 eV, or 19% of HSE06's gap. From the vacuum, the 4 functionals' (0/-1) levels span 0.35 eV, or 17% of HSE06's gap.", "states": [{"charge": 1, "method": "HSE06", "net_spin_μB": 1, "structure": "One Os lies 1.48 Å from the sheet's middle plane, in a hollow, with 3 W at 2.26 and 2.87 (×2) Å and 4 Se at 2.36 (×2), 2.65 and 2.72 Å. Of the host's atoms, these have drawn apart: Se–W from 2.52 to 3.60 Å (×2). The sheet bends by 0.2 Å across the cell.", "largest_moments_μB": ["W 0.28", "W 0.28", "Os 0.25"], "Bader_charges_e": ["Os -0.10"], "one_electron_levels_in_the_gap_eV": {"HSE06": ["0.10: up, filled, 49% on W, 33% on Se, 17% on Os", "1.15: up, empty, 49% on W, 30% on Se, 21% on Os", "1.85: up, empty, 58% on W, 34% on Se, 8% on Os", "2.04: up, empty, 55% on W, 40% on Se, 5% on Os", "0.94: down, empty, 48% on W, 34% on Se, 17% on Os", "1.29: down, empty, 49% on W, 28% on Se, 22% on Os", "1.91: down, empty, 64% on W, 30% on Se, 5% on Os", "2.06: down, empty, 53% on W, 42% on Se"], "r²SCAN+rVV10 with spin–orbit coupling": ["0.27: empty", "0.54: empty", "0.65: empty", "1.23: empty", "1.27: empty", "1.35 (×2): empty"]}, "charge_correction_eV": 0.75, "nearest_atoms": ["Os 0.00 0.00 1.52", "W -1.04 -0.60 -0.40", "Se -1.11 2.00 2.09", "Se 1.18 -1.96 2.09", "Se 2.27 1.31 1.90", "Se -2.36 -1.36 1.62", "W 2.48 -0.73 0.25", "W 0.61 2.51 0.25", "Se 0.87 -1.55 -1.64", "Se -0.91 1.53 -1.64", "W -2.60 2.43 0.04", "W 0.80 -3.47 0.04", "Se 2.25 1.30 -1.34"], "next_states_found": [{"higher_by_eV": {"HSE06": 0.18}, "net_spin_μB": 3, "structure": "One Os lies 1.35 Å beyond the sheet's outer plane of atoms, in line with a site of W along the normal, with 3 Se at 2.40 Å and 1 W at 2.98 Å."}, {"higher_by_eV": {"HSE06": 0.52}, "net_spin_μB": 1, "structure": "One Os lies 1.25 Å beyond the sheet's outer plane of atoms, in line with a site of W along the normal, with 3 Se at 2.36 and 2.38 (×2) Å and 1 W at 2.86 Å."}]}, {"charge": 0, "method": "HSE06", "net_spin_μB": 2, "structure": "One Os lies 1.12 Å beyond the sheet's outer plane of atoms, in line with a site of W along the normal, with 3 Se at 2.35 Å and 1 W at 2.69 Å.", "largest_moments_μB": ["Os 1.40", "W 0.40"], "Bader_charges_e": ["Os +0.05"], "one_electron_levels_in_the_gap_eV": {"HSE06": ["0.06: up, filled, 38% on W, 35% on Se, 27% on Os", "0.11 (×2): up, filled, 38% on W, 34% on Os, 28% on Se", "1.84: up, empty, 44% on Os, 29% on W, 26% on Se", "0.03 (×2): down, filled, 38% on W, 34% on Os, 28% on Se", "0.27: down, filled, 37% on W, 36% on Se, 27% on Os", "1.72 (×2): down, empty, 40% on W, 32% on Os, 28% on Se"], "r²SCAN+rVV10 with spin–orbit coupling": ["0.06 (×2): filled", "0.12: filled", "0.92: empty", "1.01: empty", "1.15: empty"]}, "nearest_atoms": ["Os 0.00 0.00 2.87", "Se 0.00 2.12 1.85", "Se 1.83 -1.06 1.85", "Se -1.83 -1.06 1.85", "W 0.00 0.00 0.18"], "next_states_found": [{"higher_by_eV": {"HSE06": 0.36}, "net_spin_μB": 4, "structure": "One Os lies 1.51 Å beyond the sheet's outer plane of atoms, in line with a site of W along the normal, with 3 Se at 2.46 Å and 1 W at 3.15 Å."}]}, {"charge": -1, "method": "HSE06", "net_spin_μB": 1, "structure": "One Os lies 1.09 Å beyond the sheet's outer plane of atoms, in line with a site of W along the normal, with 3 Se at 2.30 (×2) and 2.33 Å and 1 W at 2.69 Å.", "largest_moments_μB": ["Os 0.77", "W 0.17"], "Bader_charges_e": ["Os -0.10"], "one_electron_levels_in_the_gap_eV": {"HSE06": ["0.13 (×2): up, filled, 36% on W, 35% on Os, 30% on Se", "0.40: up, filled, 36% on W, 35% on Se, 29% on Os", "0.59: up, filled, 39% on Os, 34% on W, 27% on Se", "0.82: up, filled, 40% on Os, 34% on W, 26% on Se", "0.32: down, filled, 49% on Os, 27% on Se, 24% on W", "0.38: down, filled, 46% on Os, 28% on Se, 26% on W", "0.55: down, filled, 35% on Se, 34% on W, 31% on Os", "1.06: down, filled, 38% on Os, 37% on W, 26% on Se", "1.98: down, empty, 42% on W, 31% on Se, 27% on Os"], "r²SCAN+rVV10 with spin–orbit coupling": ["0.02 (×2): filled", "0.09 (×2): filled", "0.32: filled", "0.43 (×2): filled", "0.65: filled", "0.80: filled", "1.22: empty"]}, "charge_correction_eV": 0.75, "nearest_atoms": ["Os 0.00 0.00 2.83", "Se -0.05 2.08 1.85", "Se 1.78 -1.10 1.85", "Se -1.83 -1.07 1.85", "W 0.02 0.01 0.14"], "next_states_found": [{"higher_by_eV": {"HSE06": 0.29}, "net_spin_μB": 3, "structure": "One Os lies 1.25 Å beyond the sheet's outer plane of atoms, in line with a site of W along the normal, with 3 Se at 2.35 Å and 1 W at 2.82 Å."}]}], "lowest_neutral_shapes_of_the_search": [{"method": "r²SCAN+rVV10, roughly, in the small cell", "above_the_lowest_eV": 0.0, "net_spin_μB": 2, "structure": "One Os lies 1.08 Å beyond the sheet's outer plane of atoms, in line with a site of W along the normal, with 3 Se at 2.34 Å and 1 W at 2.67 Å."}, {"method": "r²SCAN+rVV10, roughly, in the small cell", "above_the_lowest_eV": 0.37, "net_spin_μB": 4, "structure": "One Os lies 1.45 Å beyond the sheet's outer plane of atoms, in line with a site of W along the normal, with 3 Se at 2.43 Å and 1 W at 3.10 Å."}, {"method": "r²SCAN+rVV10, roughly, in the small cell", "above_the_lowest_eV": 1.06, "net_spin_μB": 4, "structure": "One Os lies 1.91 Å beyond the sheet's outer plane of atoms, in a hollow, with 3 Se at 2.65 (×2) and 2.69 Å."}, {"method": "r²SCAN+rVV10, roughly, in the small cell", "above_the_lowest_eV": 1.3, "net_spin_μB": 2, "structure": "One Os lies 2.19 Å beyond the sheet's outer plane of atoms, in line with a site of Se along the normal, with 1 Se at 2.26 Å."}], "the_same_neutral_atoms_as_another_defect": {"lower_by_eV": {"HSE06": 1.2, "r²SCAN+rVV10": 1.53}, "method": "HSE06", "net_spin_μB": 2, "structure": "One Se lies 1.99 Å outwards and 0.42 Å sideways from a site of Se, with 1 Os at 2.26 Å. From it, that site's other neighbours are 3 W at 3.83 and 4.35 (×2) Å. One Os lies 0.62 Å sideways from a site of Se, with 3 Se at 2.26 and 2.74 (×2) Å and 4 W at 2.51 (×2), 2.85 and 3.49 Å."}, "run_times": ["r²SCAN+rVV10 single point in our DFT code (48 atoms): 18 s on 4 vCPUs (AMD EPYC).", "r²SCAN+rVV10 rough relaxations of the search, up to eight in turn, in our DFT code, 20 runs (49 atoms): 81 to 4,727 s each on 4 vCPUs (AMD EPYC 9755).", "relaxations with a learned potential, and not DFT (49 atoms): 5 s on one shared H100.", "r²SCAN+rVV10 single point in our DFT code, 7 runs (108 to 109 atoms): 47 to 329 s each on 16 vCPUs (AMD EPYC, AMD EPYC 9755, Intel Xeon 6975P-C).", "r²SCAN+rVV10 relaxation in our DFT code, 13 runs (109 atoms): 164 to 833 s each on 16 vCPUs (AMD EPYC 9755, Intel Xeon 6975P-C).", "HSE06 single point in our DFT code (108 atoms): 14 s on one H200.", "HSE06 relaxation in our DFT code, 16 runs (109 atoms): 14 to 37 s each on one H100.", "r²SCAN+rVV10 search for a lower electronic state in our DFT code, 6 runs (109 atoms): 552 to 1,386 s each on 16 vCPUs (AMD EPYC 9755, Intel Xeon 6975P-C).", "HSE06 search for a lower electronic state in our DFT code, 6 runs (109 atoms): 41 to 65 s each on one H100.", "screened hybrid single point in our DFT code (108 atoms): 36 s on one H200.", "screened hybrid single point with a search for a lower electronic state in our DFT code, 5 runs (109 atoms): 71 to 216 s each on one H100.", "rev-vdW-DF2 single point in our DFT code (108 atoms): 27 s on 16 vCPUs (AMD EPYC).", "rev-vdW-DF2 relaxation with a search for a lower electronic state in our DFT code, 5 runs (109 atoms): 126 to 445 s each on 16 vCPUs (AMD EPYC 9755, Intel Xeon 6975P-C).", "r²SCAN+rVV10 spin–orbit single point in our DFT code (108 atoms): 15 s on one H200.", "r²SCAN+rVV10 spin–orbit single point with a search for a lower electronic state in our DFT code, 5 runs (109 atoms): 25 to 67 s each on one H100."]}